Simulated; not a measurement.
{"formula": "Nb2Rh9Zn", "space_group": "P4/mmm", "property": "plasma frequency and Fermi velocity", "method": {"name": "r²SCAN", "program": "The DFT code and BoltzTraP2 26.3.1", "known_error": "In our tests on 28 metals, its plasma frequencies missed the measured ones by 13% in the median and were mostly too high, most of all in the magnets Fe and FeSn, at 1.7 and 2.6 times the measured."}, "notes": ["BoltzTraP2 interpolated the bands from 767 irreducible k-points. The sums over the Fermi surface are at 300 K, without spin–orbit coupling. The plasma frequency is Drude's, unscreened. All electrons are taken to have one mean free path λ, which isn't calculated. Correlations that make electrons heavier are left out."], "values": {"plasma_frequency_eV": 4.94, "rms_fermi_velocity_1e5_m_per_s": 4.49, "resistivity_times_mean_free_path_1e-16_ohm_m2": 9.71, "lowest_plasma_frequency_eV": 3.91, "highest_plasma_frequency_eV": 5.39, "resistivity_times_mean_free_path_along_best_axis_1e-16_ohm_m2": 8.17, "resistivity_times_mean_free_path_along_worst_axis_1e-16_ohm_m2": 15.6}, "structure": {"cell": {"a": 3.854, "c": 11.491}, "sites": [["Nb", "2g", 0, 0, 0.3276], ["Rh", "1c", 0.5, 0.5, 0], ["Rh", "2e", 0, 0.5, 0.5], ["Rh", "2h", 0.5, 0.5, 0.3336], ["Rh", "4i", 0, 0.5, 0.1661], ["Zn", "1a", 0, 0, 0]], "relaxed_in": "r²SCAN", "starting_structure": "a calculated one from the Alexandria database"}, "ground_state": {"method": "r²SCAN", "program": "dft", "energy_above_hull_meV_per_atom": 19, "magnetic_order": "none"}, "notes_on_the_results": {"notes": ["The plasma frequency is 5.39 eV in the ab plane and 3.91 along c, with a root mean square of 4.94. On their own k-mesh, these sums have 0.66 states per eV and atom at the Fermi level.", "The resistivity times λ is 8.17 × 10⁻¹⁶ Ω m² in the ab plane and 15.6 along c, with a harmonic mean of 9.71."]}, "run_times": {"this_property": ["r²SCAN single point with band energies (12 atoms, 256 k-points, bands at 56 k-points): 31 s on 4 vCPUs (Intel Xeon).", "r²SCAN single point with band energies, 6 runs (12 atoms, 256 k-points): from 8 s (bands at 300 k-points) to 42 s (bands at 320 k-points) on 16 vCPUs, summing to 2.6 min.", "BoltzTraP2, band interpolation and Boltzmann transport, 4 runs (12 atoms): from 4 s (14 bands, 56 irreducible k-points) to 8 s (15 bands, 767 irreducible k-points) on 4 vCPUs (Intel Xeon), summing to 22 s.", "Together these used 46 vCPU-minutes."]}}